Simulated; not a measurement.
{"formula": "C8H16Cl2CuHg2N8", "space_group": "P-1", "property": "relaxed structure and formation energy", "method": {"name": "r²SCAN+rVV10", "program": "dft", "known_error": "On molecular and organic crystals with hydrogen in our tests, none with a Hubbard U, it put 14 formation energies 0.1 eV per atom below their measured enthalpies, and made volumes 5% too small, on average. Its competing phases and elements may have used any of our builds. Put on one zero, their energies agreed within 0.13 meV per atom in nine of ten, but about one magnetic run in fifty ended in another state."}, "notes": ["The values with spin–orbit coupling rest on a further run, with no atom moved and the spins started along c. All the others leave it out.", "The hull is built from a list of measured and predicted phases of these elements, in the same method. Most of those were relaxed by a learned potential and then loosely by DFT, which in a few left the potential's cell as it was.", "In our tests the cohesive energies of 22 transition metals missed by 0.4 eV per atom on average, and a compound carries its elements' errors in proportion.", "The formation energy leaves out zero-point energy, which matters with so much hydrogen, and in our tests those of compounds rich in N–H bonds lay 0.06 to 0.19 eV per atom below their measured enthalpies.", "An organic compound can lie far above the hull and still keep, since its bonds change only over high barriers.", "The groups are judged by their atoms' distances, and leave out bonds to metals.", "A label such as C1 counts that element's sites, in the structure's order.", "Our list of phases has no other structure of this formula, so none was compared.", "Without a U, the gap in r²SCAN+rVV10 of a compound with moments on an open d shell can be several times too narrow.", "r²SCAN+rVV10 can choose the wrong magnetic order, or give one to a crystal that really has none."], "caution": "Some of these results are doubtful; see the notes after them.", "structure": {"cell": {"a": 6.135, "b": 7.853, "c": 9.955, "alpha": 71.36, "beta": 86.17, "gamma": 71.36}, "sites": [["Cu", "1a", 0, 0, 0], ["Hg", "2i", 0.3252, 0.2868, 0.5362], ["C", "2i", 0.0828, 0.8414, 0.7781], ["C", "2i", 0.1764, 0.6754, 0.9097], ["C", "2i", 0.3136, 0.2213, 0.7519], ["C", "2i", 0.3451, 0.2918, 0.3294], ["N", "2i", 0.1067, 0.0192, 0.1773], ["N", "2i", 0.2445, 0.749, 0.0142], ["N", "2i", 0.2963, 0.1852, 0.8737], ["N", "2i", 0.3505, 0.3023, 0.2105], ["H", "2i", 0.0274, 0.7977, 0.6963], ["H", "2i", 0.0394, 0.6166, 0.9549], ["H", "2i", 0.1578, 0.8945, 0.2589], ["H", "2i", 0.2144, 0.9077, 0.7343], ["H", "2i", 0.2439, 0.0687, 0.153], ["H", "2i", 0.2645, 0.6523, 0.1128], ["H", "2i", 0.3188, 0.5645, 0.8869], ["H", "2i", 0.3995, 0.7712, -0.0101], ["Cl", "2i", 0.191, 0.6756, 0.4713]], "relaxed_in": "r²SCAN+rVV10", "before_relaxation": {"source": "a measured one from the Crystallography Open Database", "space_group": "P-1", "cell": {"a": 6.306, "b": 8.132, "c": 9.961, "alpha": 70.43, "beta": 85.67, "gamma": 72.63}, "sites": [["Cu", "1a", 0, 0, 0], ["Hg", "2i", 0.3221, 0.3051, 0.5335], ["C", "2i", 0.0912, 0.8293, 0.7904], ["C", "2i", 0.1771, 0.6789, 0.9254], ["C", "2i", 0.3106, 0.2326, 0.7535], ["C", "2i", 0.3468, 0.2952, 0.3282], ["N", "2i", 0.0933, 0.0325, 0.1732], ["N", "2i", 0.235, 0.7616, 0.0233], ["N", "2i", 0.299, 0.1896, 0.8664], ["N", "2i", 0.3573, 0.2889, 0.2189], ["H", "2i", 0.0387, 0.7843, 0.7269], ["H", "2i", 0.0662, 0.6204, 0.9653], ["H", "2i", 0.1235, 0.9226, 0.2481], ["H", "2i", 0.2056, 0.8816, 0.7469], ["H", "2i", 0.2197, 0.0722, 0.1551], ["H", "2i", 0.2392, 0.684, 0.1167], ["H", "2i", 0.3052, 0.5923, 0.9075], ["H", "2i", 0.373, 0.7817, 0.0013], ["Cl", "2i", 0.1964, 0.6731, 0.4634]]}}, "values": {"formation_energy_eV_per_atom": -0.11, "energy_above_hull_meV_per_atom": 236, "cohesive_energy_eV_per_atom": 4.05, "band_gap_eV": 1.74, "gap_is_direct": false, "least_direct_gap_eV": 2.8, "density_g_per_cm3": 2.93, "volume_Å3_per_atom": 11.63, "magnetic_order": "ferromagnetic", "kind_of_order_is_decided_in_this_method": false, "net_moment_μB_per_formula_unit": 1.0, "formation_energy_with_spin_orbit_eV_per_atom": -0.113, "band_gap_with_spin_orbit_eV": 1.73, "covalent_groups_of_non_metals_per_formula_unit": {"C2H8N2": 2, "CN": 4}, "dimensions_of_bonding": 1, "is_polar": false, "nearest_neighbours_Å": {"N–H": 1.02, "C–H": 1.09, "C–N": 1.16, "Cu–N": 1.99, "Hg–C": 2.04, "H–Cl": 2.23}, "neighbours": {"Cu": "6 N (2 at 1.99, 2 at 2.03 and 2 at 2.69 Å)", "Hg": "2 C at 2.04 Å (168° apart) and 3 Cl (1 at 2.76, 1 at 3.07 and 1 at 3.09 Å)", "C1 and C2": "2 H at 1.09 Å (108 to 109° apart), 1 N at 1.47 to 1.48 Å and 1 C at 1.51 Å (N–C–C 107°)", "C3 and C4": "1 N at 1.16 Å and 1 Hg at 2.04 Å (N–C–Hg 177°)", "N1 and N2": "2 H at 1.02 Å (107 to 108° apart), 1 C at 1.47 to 1.48 Å and 1 Cu at 1.99 to 2.03 Å (C–N–Cu 107 to 108°)", "N3": "1 C at 1.16 Å and 1 Cu at 2.69 Å (C–N–Cu 119°)", "N4": "1 C at 1.16 Å", "H1, H2, H4 and H7": "1 C at 1.09 Å", "H3": "1 N at 1.02 Å, facing 1 Cl at 2.23 Å (N–H···Cl 162°)", "H5 and H6": "1 N at 1.02 Å, facing 1 N at 2.37 to 2.49 Å (N–H···N 133 to 136°)", "H8": "1 N at 1.02 Å, facing 1 N at 2.54 Å (N–H···N 126°)", "Cl": "1 H at 2.23 Å (bonded to another atom) and 3 Hg (1 at 2.76, 1 at 3.07 and 1 at 3.09 Å)"}, "shortest_distances_of_other_pairs_Å": {"Cu–C": 2.81, "Hg–N": 3.2}, "lowest_mixture_of_other_formulas": [{"formula": "C3H6N6", "space_group": "P2_1/c", "share_of_atoms": 0.338, "formation_energy_eV_per_atom": -0.23}, {"formula": "NH4Cl", "space_group": "P-43m", "share_of_atoms": 0.324, "formation_energy_eV_per_atom": -0.706, "structure_is_from": "the Materials Project"}, {"formula": "C", "share_of_atoms": 0.149}, {"formula": "NH3", "space_group": "P2_13", "share_of_atoms": 0.108, "formation_energy_eV_per_atom": -0.365, "structure_is_from": "the Materials Project"}, {"formula": "Hg", "share_of_atoms": 0.054}, {"formula": "Cu", "share_of_atoms": 0.027}], "energy_above_that_mixture_meV_per_atom": 236}, "measured": ["Measured at 293 K: a = 6.306 Å, b = 8.132 Å, c = 9.961 Å, α = 70.43°, β = 85.67° and γ = 72.63° (Inorganic Chemistry, 2004; COD 4311793). The relaxed volume is 6.3% smaller. In the measured cell, the relaxed fractional coordinates put every atom but H within 0.17 Å of its measured place, and every H within 0.35 Å. A measured place of H is often rough, above all where it was found with X-rays, which hardly see H and put it too near the atom that it is bonded to. One C atom's nearest N in the measured crystal lies at 1.06 Å, and in the relaxed one those two lie 1.16 Å apart. Either the calculation or the measurement may be at fault, since published coordinates are often much less sure than the cell.", "Measured: volume 12.41 Å³/atom (293 K, diffraction)."], "notes_on_the_results": {"notes": ["DFT reaches this structure both by itself and after a learned potential has taken the relaxation's first steps. No distortion of lower symmetry was looked for, except any that an order of spins or orbitals brings, so the crystal may be unstable against one.", "Another state ties with parallel spins, which are shown by convention.", "The lowest orders that were compared lie within 1 meV per magnetic atom of each other, so in this method the crystal would order only below about 10 K, if at all, unless other pairs of spins couple more strongly.", "Its volume ends 6% smaller than in the measured structure from which it began. The calculation leaves out thermal and zero-point expansion.", "Through its 6 N, Cu shares no corner. Through its 3 Cl, Hg shares edges with 2 Hg, and corners with 2 Hg (Hg–Cl–Hg 170°). That count leaves out C.", "The strongest bonds, judged by their lengths, form chains and separate CuC₄N₄H₁₆ groups, and the shortest contact between those is H–H at 1.96 Å. That joins two of one kind of part, and not parts of different kinds. Between atoms other than H it is Cu–N at 2.69 Å.", "The formation energy is relative to fcc Cu, solid Hg, graphite, N₂ molecules, H₂ molecules and Cl₂ molecules.", "The magnetic order is undecided, since the lowest states are too close to rank with confidence.", "The gap depends on the order: in r²SCAN+rVV10 and on the same k-points, another state, with opposed spins and no net moment, has a gap that is 0.06 eV wider.", "The band gap runs from the top of the valence bands at the zone-boundary point k = (0.5, 0.5, 0) in the majority spin to the bottom of the conduction bands at the zone-boundary point k = (0, 0.5, 0) in the other. The least direct gap within one spin lies at the zone-boundary point k = (0, 0.5, 0). Here k is in the reciprocal axes of the conventional cell."]}, "run_times": {"relaxation_and_ground_state": ["The learned potential PET-MAD, first guess at the structure, which DFT may not use (37 atoms): 16 s on 4 vCPUs (AMD EPYC).", "r²SCAN+rVV10 single point, 17 runs: from 4 s (37 atoms, 18 k-points, light settings) to 31 s (37 atoms, 24 k-points, spin-polarised, light settings) on 16 vCPUs, summing to 3.2 min.", "r²SCAN+rVV10 relaxation, 5 runs (spin-polarised): from 20 s (37 atoms, 18 k-points, 8 steps) to 46 s (37 atoms, 24 k-points, 13 steps) on 16 vCPUs (AMD EPYC), summing to 3.0 min.", "r²SCAN+rVV10 single point with band energies, 3 runs (37 atoms, spin-polarised): from 12 s (18 k-points, bands at 20 k-points) to 52 s (120 k-points, bands at 118 k-points) on 16 vCPUs (AMD EPYC), summing to 1.8 min.", "r²SCAN+rVV10+SOC single point with band energies (37 atoms, 18 k-points, bands at 20 k-points): 36 s on 16 vCPUs (AMD EPYC).", "Together these used 2.3 vCPU-hours."]}}